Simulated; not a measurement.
{"formula": "BaGa4Te7", "space_group": "Pmn2_1", "property": "spin–orbit splittings at the band edges", "method": {"name": "r²SCAN with spin–orbit coupling", "program": "dft", "known_error": "In our tests on 11 semiconductors with no atom heavier than tellurium, r²SCAN's split-off energies were typically 5% under the measured ones (in Carrier and Wei, arXiv:cond-mat/0403409), while its gaps are usually too narrow, and its spin splittings have had only one test against measurement (Sakano et al., arXiv:1205.3005)."}, "notes": ["The bands, and so the gap, were made self-consistent with spin–orbit coupling, with no atom moved.", "Coordinates of k are in the reciprocal axes of the conventional cell.", "The remaining notes are on the crystal's structure and ground state.", "The gap in r²SCAN+rVV10 is typically 20 to 30% too narrow, by our tests.", "With spin–orbit coupling a gap in r²SCAN+rVV10 is usually too narrow, so it needn't be nearer the real one than the gap without."], "caution": "The crystal's structure or ground state is in some doubt; see the notes after the results.", "structure": {"cell": {"a": 16.608, "b": 7.029, "c": 6.74}, "sites": [["Ba", "2a", 0, 0.1447, 0], ["Ga", "4b", 0.1215, 0.6659, 0.334], ["Ga", "4b", 0.2489, 0.179, 0.3481], ["Te", "2a", 0, 0.8646, 0.4677], ["Te", "4b", 0.1111, 0.3154, 0.4547], ["Te", "4b", 0.1111, 0.6908, 0.9491], ["Te", "4b", 0.2394, 0.1839, 0.9528]], "relaxed_in": "r²SCAN+rVV10", "starting_structure": "a calculated one from the Alexandria database"}, "values": {"r²SCAN_gap_without_the_coupling_eV": 1.26, "r²SCAN_gap_with_the_coupling_eV": 1.07, "valence_top_at": "Γ", "conduction_bottom_at": "near k = (0, 0.08, 0)", "valence_spin_splitting_meV": 0, "valence_spin_splitting_coefficient_α_eV_Å": "under 0.05", "conduction_spin_splitting_meV": 25}, "ground_state": {"method": "r²SCAN+rVV10", "program": "dft", "energy_above_hull_meV_per_atom": 24, "magnetic_order": "none"}, "notes_on_the_results": {"notes": ["Without the coupling, neither edge is a threefold level that lies clear of the other bands, so no split-off energy is given.", "Spins at the valence edge: the band's two branches lie within 1 meV of each other. Near Γ they have no splitting that is linear in k, or one with a coefficient under 0.05 eV Å. The fit gives about 0.048, which is too small to be resolved here.", "Spins at the conduction edge: the band's two branches lie 25 meV apart. The edge lies 0.074 Å⁻¹ from Γ, where time reversal makes them meet, and 17 meV lower than the band there. The mean of the two branches is lower at the edge too, and without the coupling the edge already lies 0.07 Å⁻¹ from Γ. So it has been moved by something besides the splitting, and no linear coefficient describes it. Close to Γ the band's branches part by 2αk, with α of 0.30 eV Å along [1 0 0], 0.25 along [0 1 0], and next to nothing at right angles to both, which doesn't count as the edge's.", "The remaining notes are on the crystal's structure and ground state.", "The ground state's band edges weren't searched for again with spin–orbit coupling, so its gap with that may be too wide."]}, "run_times": {"this_property": ["r²SCAN single point (24 atoms, 18 k-points): 27 s on 4 vCPUs (AMD EPYC).", "r²SCAN single point (24 atoms, 60 k-points): 21 s on 16 vCPUs (AMD EPYC).", "r²SCAN single point with band energies, 2 runs (24 atoms, 18 k-points): 27 s (bands at 15 k-points) and 28 s (bands at 36 k-points) on 16 vCPUs (AMD EPYC).", "r²SCAN single point with band energies (24 atoms, 18 k-points, bands at 4 k-points): 41 s on 4 vCPUs (AMD EPYC).", "r²SCAN+SOC single point with band energies (24 atoms, 18 k-points, with a search for the band edges over many further k-points): 4.5 min on 16 vCPUs (AMD EPYC).", "Together these used 96 vCPU-minutes."]}}